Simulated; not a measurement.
{"formula": "Ba3HoRu2O9", "space_group": "P6_3/mmc", "property": "magnetic ordering temperature, exchange couplings and magnons", "method": {"name": "r²SCAN fit to collinear orders' energies, with a classical Monte Carlo", "program": "Our DFT code and UppASD 6.0.2", "known_error": "On insulators in our tests, it came within a quarter of the measured ordering temperature for 8 of 17, and was mostly too high."}, "notes": ["The couplings are from the energies of collinear orders, with the relaxed crystal held. 9 runs were made, in cells of up to 60 atoms. The k-meshes have 30 to 50 points.", "The Curie–Weiss temperature is much rougher than an ordering temperature, and can have the wrong sign where couplings compete.", "With the same couplings, quantum spins S would have mean-field and Curie–Weiss temperatures (S + 1)/S times as large as these classical ones.", "The remaining notes are on the crystal's structure and ground state.", "Ho is calculated as trivalent, with its 4f electrons held in the core, so their moment and levels are left out. Its PAW file is pslibrary's, regenerated with an added f projector that was set by agreement with VASP.", "r²SCAN can choose the wrong magnetic order, or give one to a crystal that really has none."], "caution": "Some of these results are doubtful; see the notes after them.", "values": {"neel_temperature_without_4f_moments_K": null}, "structure": {"cell": {"a": 5.903, "c": 14.422}, "sites": [["Ba", "2b", 0, 0, 0.25], ["Ba", "4f", "1/3", "2/3", 0.0974], ["Ho", "2a", 0, 0, 0], ["Ru", "4f", "1/3", "2/3", 0.6615], ["O", "6h", 0.5111, 0.0222, 0.25], ["O", "12k", 0.1754, 0.3508, 0.5881]], "relaxed_in": "r²SCAN", "starting_structure": "a measured one from the Crystallography Open Database"}, "measured": ["The measured magnetic order of its Ho atoms is antiferromagnetic, k = (1/2, 0, 0) and (1/4, 1/4, 0), coexisting, at 1.5 K, by neutron diffraction, on a powder (Basu et al., arXiv:2005.10861, 2020). The calculation holds the 4f electrons of Ho in the core, and so leaves out their moments.", "A real order can be non-collinear, or repeat over a longer distance than any of the few arrangements that are calculated."], "ground_state": {"method": "r²SCAN", "program": "our DFT code", "energy_above_hull_meV_per_atom": 0, "magnetic_order_without_4f_moments": "antiferromagnetic"}, "notes_on_the_results": {"notes": ["The fit is too poor for any of the figures below to be given as a value. Such a misfit comes from couplings of more than two spins, from orbitals that are filled differently in different orders, or from longer couplings than could be fitted.", "They are fitted to E = −Σ J e·e over pairs of unit vectors, so a positive J favours parallel spins. There are 4 couplings, out to 6.4 Å, which take in those of longer bonds. Of the couplings, 3 are too small to tell from none, and taken as none. The fit misses the energies by 14 meV per spin, where those energies span 130 meV per spin. The spins are Ru 2.5 μB, by the orders' net moments. The 4f spins of Ho are left out, since those electrons are held in the core. So these results are for the other spins alone. In the real crystal the 4f spins couple to those, which can change the order, its temperature and its magnons, most where the other spins' own couplings are weak.", "The chief couplings in meV, each with the first atom's number of such neighbours: Ru–Ru +99.6 (1 at 2.55 Å).", "All of one atom's couplings add up to: Ru +99.6 meV.", "In the model this order is stable against every small turn, so no spiral, canting or other order lies lower.", "In a classical Monte Carlo (UppASD) it is disordered even at a twenty-fifth of the 385 K of mean field, so no ordering temperature or magnons are given. Its couplings of over a twentieth of the strongest join the spins only into small groups. The Curie–Weiss temperature is +385 K for these classical spins.", "The remaining notes are on the crystal's structure and ground state.", "Without a U, the gap in r²SCAN of a compound with moments on an open d shell can be several times too narrow.", "The ground state leaves out spin–orbit coupling, which is strong on Ru, and can change or remove the moments, and with them the order and any gap."]}, "run_times": {"this_property": ["Our DFT code, r²SCAN single point, 3 runs (30 atoms, 50 k-points, spin-polarised): 40 to 69 s each on 4 vCPUs (AMD EPYC), summing to 3.0 min.", "Our DFT code, r²SCAN single point, 6 runs (spin-polarised): from 15 s (30 atoms, 50 k-points) to 58 s (60 atoms, 30 k-points) on 16 vCPUs (AMD EPYC), summing to 4.3 min.", "UppASD, classical Heisenberg Monte Carlo temperature scan with the model's ground state and spin waves (4 spins and 2 couplings per cell, supercells of some thousands of spins): 8 s on 16 vCPUs (Intel Xeon).", "Together these used 82 vCPU-minutes."]}}